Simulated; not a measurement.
{"formula": "Ca3UZr2P6", "space_group": "C2/m", "property": "magnetic ground state among collinear orders", "method": {"name": "r²SCAN", "program": "dft", "known_error": "On compounds of Ce, Yb and the actinides in our tests, it told rightly whether a magnet has a net moment or is an antiferromagnet in 29 of 41, and gave moments to 30 of 43 that have no magnetic order. Its competing phases and elements may have used any of our builds. Put on one zero, their energies agreed within 0.13 meV per atom in nine of ten, but about one magnetic run in fifty ended in another state."}, "notes": ["The moments are spins alone, and a site's is that within a sphere whose radius is about 0.4 of its atom's shortest bond.", "A label such as P1 counts that element's sites, in the structure's order.", "The values with spin–orbit coupling rest on a further run, with no atom moved and the spins started along c. All the others leave it out. A small change in an actinide's spin doesn't show that the coupling matters little.", "A partly filled 5f shell has several states in r²SCAN, and a calculation can end in one that is up to 0.1 eV per atom above the lowest, with another gap and another ranking of the magnetic orders. In our tests, r²SCAN's volumes for metals with moments on uranium ran from 4% too small to 7% too large.", "The moments on uranium are the spins alone, without the orbital moment, which opposes the spin and is usually as large or larger. The real moments on uranium, and their order, may be quite different, and in many such metals they vanish.", "DFT can miss strong correlation in the 5f bands of uranium, so the real states at the Fermi level may be quite different.", "r²SCAN can give a metal moments that are too large, or that the real one lacks, and can choose the wrong order."], "caution": "Some of these results are doubtful; see the notes after them.", "values": {"magnetic_order": "antiferromagnetic", "kind_of_order_is_decided_in_this_method": true, "net_moment_μB_per_formula_unit": 0.0, "site_moments_μB": {"U": [1.69, -1.69], "P1": [0.04, -0.04], "P2": [0.03, -0.03]}, "with_spin_orbit": {"sizes_of_spin_moments_μB": {"U": 1.51}}, "without_it_on_the_same_k_points": {"sizes_of_spin_moments_μB": {"U": 1.7}}, "list_of_orders": [{"order": "spins opposed in 2/3 of the U–U pairs at 6.81 Å and all at 6.99 Å", "energy_meV_per_magnetic_atom": -6.3}, {"order": "the ground state's order (spins opposed in 2/3 of the U–U pairs at 6.81 Å and none at 6.99 Å)", "energy_meV_per_magnetic_atom": -6.2}, {"order": "spins opposed in none of the U–U pairs at 6.81 Å and all at 6.99 Å", "energy_meV_per_magnetic_atom": -1.7}, {"order": "parallel spins", "energy_meV_per_magnetic_atom": 0}]}, "structure": {"cell": {"a": 6.803, "b": 11.791, "c": 6.988, "beta": 108.97}, "sites": [["Ca", "2a", 0, 0, 0], ["Ca", "4g", 0, 0.3341, 0], ["U", "2d", 0, 0.5, 0.5], ["Zr", "4h", 0, 0.1664, 0.5], ["P", "4i", 0.2362, 0, 0.7249], ["P", "8j", 0.2445, 0.3305, 0.7254]], "relaxed_in": "r²SCAN", "starting_structure": "a calculated one from the Alexandria database"}, "ground_state": {"method": "r²SCAN", "program": "dft", "energy_above_hull_meV_per_atom": 0}, "notes_on_the_results": {"notes": ["By their coarse meshes of k-points, the list's energies can be several meV off.", "Spins are opposed in 2/3 of the U–U pairs at 6.81 Å and in none at 6.99 Å. The spins form alternating (110) layers, 5.6 Å apart. With its spins parallel, the net moment is 1.70 μB per formula unit, which counts the spin outside the spheres too.", "This is the lowest state found from seven collinear starts. The list's distances and energies, per U, are from rougher runs with fewer k-points, on the structure relaxed from parallel spins. With the two compared states relaxed and with the full k-points, this state lies 9.8 meV per U below parallel spins. The order that is lowest in the list ends 3.3 meV per U above this one. The list leaves out further states, from +1.4 up."]}}